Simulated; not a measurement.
{"formula": "RhBi", "space_group": "P6_3/mmc", "property": "surface energy and work function", "of": {"face": "(0 0 0 1)", "termination": "half a plane of Rh, with Bi at 1.42 Å beneath it as cut"}, "method": {"name": "r²SCAN on a slab", "program": "dft", "known_error": "In our r²SCAN tests, work functions were 0.2 eV too low on average and up to 0.7 (37 faces of 16 crystals), and five elements' mean surface energies within 21% of measurement; compounds' are untested."}, "notes": ["The surface stress is rough: in our test on one face of a metal, it went from 0.8 to 1.9 N/m with the mesh and the thickness.", "The cut leaves half of one plane on each side, and a face that ends in a whole plane can have very different values.", "The cut breaks 20.3 Rh–Bi (2.78 Å) and 6.8 Rh–Rh (2.85 Å) bonds per nm², for the two new faces together.", "The slab is bare and stoichiometric. A learned potential (PET-OMat) chose its cut and starting positions, from which r²SCAN relaxed it. A reconstruction may have been missed, and no other thickness was tried.", "The values leave out spin–orbit coupling."], "values": {"surface_energy_J_per_m2": 1.33, "work_function_eV": 3.9, "tensile_surface_stress_averaged_over_directions_N_per_m": 2.0, "outer_atoms_move_out_from_slab_middle_A": {"Rh": -0.21}}, "structure": {"cell": {"a": 4.13, "c": 5.691}, "sites": [["Rh", "2a", 0, 0, 0], ["Bi", "2c", "1/3", "2/3", 0.25]], "relaxed_in": "r²SCAN", "starting_structure": "a measured one from the Crystallography Open Database", "slab": {"atoms": 24, "thickness_A": 17.1, "surface_cell": {"a": 4.13, "b": 7.15, "gamma": 90.0}}}, "ground_state": {"method": "r²SCAN", "program": "dft", "energy_above_hull_meV_per_atom": 0, "magnetic_order": "none"}, "notes_on_the_results": {"notes": ["Another cut of this face gives 1.33 J/m², as the mean of its two sides."]}, "run_times": {"this_property": ["The learned potential PET-OMat, first guess at the structure, which DFT may not use (4 atoms): 11 s on 4 vCPUs (AMD EPYC).", "The learned potential PET-OMat, screening and relaxations of candidate slabs, 3 runs (at most 112 atoms): from 20 s (1 face) to 1.7 min (13 faces) on 16 vCPUs (AMD EPYC), summing to 2.4 min.", "r²SCAN relaxation in a fixed cell, 4 runs (cell with vacuum): from 12 s (12 atoms, 81 k-points, 5 steps) to 96 s (40 atoms, 30 k-points, 6 steps) on 16 vCPUs (AMD EPYC), summing to 2.8 min.", "r²SCAN single point, 5 runs: from 16 s (8 atoms, 1,344 k-points) to 72 s (40 atoms, 56 k-points, cell with vacuum) on 16 vCPUs (AMD EPYC), summing to 3.2 min.", "r²SCAN single point, 3 runs: from 11 s (4 atoms, 2,352 k-points) to 36 s (4 atoms, 2,660 k-points) on 4 vCPUs (AMD EPYC), summing to 74 s.", "Together these used 2.3 vCPU-hours.", "These runs were for 4 cuts of its faces together."]}}